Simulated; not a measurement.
{"material": "amorphous Zn₈₀Hf₂₀ oxide", "nominal_atomic_percent": {"Hf": 9.09, "O": 54.55, "Zn": 36.36}, "how_its_cells_were_made": "The learned potential PET-MAD-S 1.6 cooled 6 melts of about 99 atoms (starting temperature 3500 to 4100 K) at 78 to 91 K/ps, with its pressure corrected to DFT's, to 45% of their starting temperature, and then to 300 K in a few ps. VASP, in r²SCAN+rVV10 without spin, then relaxed each glass's atoms and volume at 0 K. Springs kept the hot anions from pairing. So fast a quench leaves more disorder than a real glass has, and the composition may really crystallise or unmix.", "cell": "Number 4 of 6. One cell's values scatter about the glass's.", "atoms_in_the_cell": {"Hf": 9, "O": 54, "Zn": 36}, "structure": {"method": "A learned potential's quench, last relaxed in r²SCAN+rVV10 by our DFT code.", "cubic_cell_side_angstrom": 10.652, "positions_angstrom": {"Hf": [[1.11, 8.56, 0.35], [5.16, 8.83, 5.73], [7.33, 7.69, 2.61], [8.01, 10.55, 4.26], [10.53, 2.2, 4.27], [1.82, 6.04, 9.23], [2.15, 6.67, 5.44], [6.01, 10.28, 8.6], [7.55, 2.91, 9.56]], "O": [[2.94, 6.64, 3.45], [3.95, 9.73, 4.27], [4.92, 4.1, 3.46], [3.54, 7.77, 6.44], [3.71, 5.61, 8.86], [3.23, 3.61, 0.8], [1.39, 8.41, 4.75], [6.01, 5.78, 6.73], [5.78, 3.69, 10.08], [0.24, 5.97, 4.72], [4.18, 1.15, 1.79], [6.34, 1.04, 4.25], [0.51, 8.18, 2.21], [10.64, 5.07, 1.83], [0.33, 3.33, 5.9], [6.93, 6.51, 9.34], [8.91, 8.7, 3.9], [0.9, 1.99, 0.45], [1.5, 2.79, 3.14], [6.93, 1.44, 8.27], [6.75, 2.46, 1.92], [2.0, 10.54, 7.02], [8.46, 7.36, 1.09], [7.97, 9.45, 8.81], [7.94, 6.02, 3.61], [9.48, 0.69, 2.88], [7.12, 9.49, 5.75], [6.87, 9.77, 2.58], [0.77, 4.4, 9.63], [1.9, 6.6, 0.49], [1.83, 8.17, 9.04], [3.94, 10.3, 9.13], [5.86, 6.62, 1.64], [10.0, 9.04, 6.71], [5.72, 8.45, 7.73], [8.52, 1.53, 0.08], [8.45, 3.8, 8.01], [10.41, 9.95, 10.61], [8.76, 6.55, 6.57], [0.76, 0.4, 4.59], [4.89, 0.07, 6.79], [5.79, 7.5, 4.3], [10.21, 1.38, 8.16], [8.96, 3.32, 3.54], [6.47, 3.2, 5.78], [3.09, 4.79, 5.57], [9.0, 1.2, 5.52], [3.38, 2.05, 5.38], [8.3, 4.41, 0.22], [6.03, 10.36, 10.6], [10.22, 7.18, 9.7], [2.7, 2.76, 8.34], [1.07, 6.25, 7.24], [2.7, 9.42, 1.31]], "Zn": [[0.09, 0.22, 6.67], [4.14, 10.3, 0.42], [10.04, 7.73, 5.16], [9.62, 5.18, 3.48], [4.99, 4.5, 5.77], [3.13, 3.43, 3.94], [10.18, 0.83, 1.1], [1.34, 6.36, 2.37], [9.65, 5.83, 0.33], [7.64, 5.51, 7.87], [0.76, 2.5, 9.12], [5.1, 0.11, 3.09], [7.11, 0.6, 1.22], [2.97, 9.06, 7.84], [3.87, 3.79, 9.6], [0.1, 9.56, 3.47], [8.05, 2.32, 6.74], [8.54, 3.21, 1.68], [5.18, 6.69, 8.31], [5.27, 1.65, 5.8], [4.73, 6.03, 3.06], [2.6, 0.21, 5.18], [8.24, 7.92, 9.95], [10.27, 5.07, 6.48], [4.95, 3.07, 1.53], [7.15, 6.3, 5.29], [6.75, 3.02, 3.83], [3.28, 1.02, 7.93], [2.2, 3.27, 6.52], [9.31, 0.13, 9.24], [6.52, 5.48, 0.27], [0.1, 7.94, 8.01], [2.41, 1.78, 1.61], [2.7, 8.64, 3.12], [8.13, 8.52, 7.07], [1.27, 3.95, 0.9]]}}, "density": {"method": "The volume that VASP's r²SCAN+rVV10 gave after the learned potential's quench.", "known_error": "It was 4% from the measured density (root mean square) in 45 oxide glasses and dense films.", "g_per_cm3": 6.63}, "thermal_conductivity": {"method": "Calculated by the harmonic theory of Allen and Feldman, in r²SCAN+rVV10 without spin, by our plane-wave PAW DFT code. That relaxed the cell's atoms again at its volume, to 0.003 eV/Å, and found its force constants by perturbation theory, at 500 eV and Γ. They were interpolated to 4×4×4 wavevectors, with the long-ranged forces of the Born charges. A mode's diffusivity sums its couplings to the others by the heat flux, and we gave that sum's delta function a Gaussian's standard deviation of 0.93 meV, which is four spacings of the lower half of the modes. The modes have Bose–Einstein statistics, and the structure is frozen at every temperature. Anharmonicity, the long free paths of sound waves, any electrons' heat and a film's interfaces are left out.", "known_error": "It usually reads low, and it failed its check on films. For about 55 bulk oxide glasses at room temperature, it gave a median 0.8 of the measured value, and 0.65 to 1.1 for eight in ten. About a quarter of those were measured as diffusivities, which we multiplied by our own heat capacities. For 19 oxide and nitride films the median was 0.8 too, but that range was 0.5 to 1.6, and it predicted the changes between one laboratory's films no better than assuming none. In–Zn and In–Ga–Zn oxides read 0.45 to 0.75, and no oxide of Hf or Zr could be checked. Other temperatures are nearly unchecked, and the cold values can be much lower still, as Si₃N₄'s was at 100 K.", "at_300_k_w_per_m_k": 0.774, "along_x_y_and_z_at_300_k_w_per_m_k": [0.796, 0.743, 0.785], "by_temperature_w_per_m_k": {"100 K": 0.448, "150 K": 0.58, "200 K": 0.67, "250 K": 0.732, "300 K": 0.774, "400 K": 0.826, "500 K": 0.853, "600 K": 0.87}}, "dielectric_response": {"method": "Perturbation theory in r²SCAN+rVV10 by our DFT code, on a shifted 2×2×2 mesh, with the ions' part from the harmonic modes at Γ. One soft mode can dominate that part in a cell.", "known_error": "These weren't themselves checked against measurements. In 356 oxide cells both constants were a median 2% above those of a method in VASP, whose static constant erred by about 25% against measured oxides. That one was 1.6 to 1.8 times too high for five of nine films with much La or Zr, and only 0.4 to 0.6 of the four highest measured constants, those of Nb₂O₅, SrTa₂O₆, LaLuO₃ and a bismuth borate.", "electronic_dielectric_constant": 4.15, "static_dielectric_constant": 15.6, "mean_born_charges_e": {"Hf": 4.82, "O": -2.22, "Zn": 2.12}}, "run_times": ["r²SCAN+rVV10 relaxation, perturbation theory with a field and Allen–Feldman sums in our DFT code (99 atoms): 1,264 s on 16 vCPUs (Intel Xeon)."]}